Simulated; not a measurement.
{"formula": "ZnIn5Ga4", "space_group": "C2/m", "property": "electric field gradients and quadrupole couplings", "method": {"name": "r²SCAN", "program": "dft", "known_error": "In our tests on 74 crystals, 83 quadrupole couplings of various elements lay typically 10% from the measured ones, and within 25% four times in five, though small ones can be far off."}, "notes": ["The gradients are for atoms at rest. Vzz is the tensor's principal value of largest size. A coupling is the size of eQVzz/h, for the isotope's tabulated quadrupole moment Q (Stone, IAEA, INDC(NDS)-0833, 2021). A site's number counts its element's sites in the structure's order.", "Spin–orbit coupling is left out, which can move the gradients at and beside In. In our tests it moved some heavy elements' by next to nothing, and Bi's in Bi₂Se₃ by over half."], "caution": "Some of these results are doubtful; see the notes after them.", "values": {"sites": {"Zn": {"Vzz_1e21_V_per_m2": -3.73, "asymmetry": 1.0, "isotope": "67Zn", "quadrupole_coupling_size_MHz": 11.0, "highest_NQR_line_MHz": 2.91}, "In1": {"Vzz_1e21_V_per_m2": 8.98, "asymmetry": 0.79, "isotope": "115In", "quadrupole_coupling_size_MHz": 168, "highest_NQR_line_MHz": 26.5}, "In2": {"Vzz_1e21_V_per_m2": 2.27, "asymmetry": 0.1, "isotope": "115In", "quadrupole_coupling_size_MHz": 42.5, "highest_NQR_line_MHz": 7.07}, "In3": {"Vzz_1e21_V_per_m2": -1.73, "asymmetry": 0.79, "isotope": "115In", "quadrupole_coupling_size_MHz": 32.3, "highest_NQR_line_MHz": 5.1}, "Ga1": {"Vzz_1e21_V_per_m2": -2.85, "asymmetry": 0.62, "Vzz_axis": "at 36° to its shortest bond (to Ga)", "isotope": "69Ga", "quadrupole_coupling_size_MHz": 11.8, "highest_NQR_line_MHz": 6.26}, "Ga2": {"Vzz_1e21_V_per_m2": -3.6, "asymmetry": 0.51, "Vzz_axis": "towards a neighbouring In", "isotope": "69Ga", "quadrupole_coupling_size_MHz": 14.9, "highest_NQR_line_MHz": 7.75}}}, "structure": {"cell": {"a": 16.486, "b": 3.245, "c": 8.417, "beta": 100.14}, "sites": [["Zn", "2a", 0, 0, 0], ["In", "2c", 0, 0, 0.5], ["In", "4i", 0.3045, 0, 0.3662], ["In", "4i", 0.3714, 0, 0.7397], ["Ga", "4i", 0.1808, 0, 0.9836], ["Ga", "4i", 0.4422, 0, 0.2001]], "relaxed_in": "r²SCAN", "starting_structure": "a calculated one from the Alexandria database"}, "ground_state": {"method": "r²SCAN", "program": "dft", "energy_above_hull_meV_per_atom": 91, "magnetic_order": "none"}, "notes_on_the_results": {"notes": ["By Löwdin's projections, Ga1's p orbital along the axis of Vzz holds 0.67 electrons, and the two across it 0.58 each on average; Ga2's p orbital along the axis of Vzz holds 0.84 electrons, and the two across it 0.67 each on average. These counts move charge from anions to cations, so they compare only between sites with like neighbours, and to about 0.03 electron. In our tests an imbalance of under 0.2 electron followed the gradient poorly.", "At Zn, In1, In2 and In3, a coarser mesh of k-points may change the gradient by up to a quarter, or by 0.04 × 10²¹ V/m² where it is small.", "Where the asymmetry is near 1, Vzz's sign and axis say little.", "The remaining notes are on the crystal's structure and ground state.", "The crystal's relaxation moved far from the starting structure."]}, "run_times": {"this_property": ["r²SCAN single point with electric field gradients, 2 runs (10 atoms): 23 s (960 k-points) and 45 s (2,000 k-points) on 16 vCPUs (AMD EPYC).", "r²SCAN single point (10 atoms, 480 k-points): 21 s on 16 vCPUs (AMD EPYC).", "Together these used 24 vCPU-minutes."]}}